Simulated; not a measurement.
{"formula": "ZnScInTe3", "space_group": "P2_1/m", "property": "spin–orbit splittings at the band edges", "method": {"name": "r²SCAN with spin–orbit coupling", "program": "dft", "known_error": "In our tests on 11 semiconductors with no atom heavier than tellurium, r²SCAN's split-off energies were typically 5% under the measured ones (in Carrier and Wei, arXiv:cond-mat/0403409), while its gaps are usually too narrow, and its spin splittings have had only one test against measurement (Sakano et al., arXiv:1205.3005)."}, "notes": ["The bands, and so the gap, were made self-consistent with spin–orbit coupling, with no atom moved.", "The crystal has an inversion, which with time reversal keeps every level twofold, so no band's spins are split.", "Coordinates of k are in the reciprocal axes of the conventional cell.", "The remaining notes are on the crystal's structure and ground state.", "Without spin–orbit coupling, a narrow gap in r²SCAN+rVV10 of a compound of Sb, Te, Hg or Tl can be too wide as well as too narrow."], "caution": "The crystal's structure or ground state is in some doubt; see the notes after the results.", "structure": {"cell": {"a": 8.417, "b": 4.192, "c": 10.802, "beta": 109.19}, "sites": [["Zn", "2e", 0.078, 0.25, 0.1101], ["Sc", "2e", 0.6871, 0.25, 0.645], ["In", "2e", 0.2646, 0.25, 0.7858], ["Te", "2e", 0.0665, 0.25, 0.349], ["Te", "2e", 0.5605, 0.25, 0.3622], ["Te", "2e", 0.7551, 0.25, 0.9402]], "relaxed_in": "r²SCAN+rVV10", "starting_structure": "a calculated one from the Open Quantum Materials Database"}, "values": {"r²SCAN_gap_without_the_coupling_eV": 0.56, "r²SCAN_gap_with_the_coupling_eV": 0.48, "valence_top_at": "near k = (0.38, 0, −0.21)", "conduction_bottom_at": "near k = (0, 0.47, 0)", "valence_spin_splitting_meV": 0, "valence_spin_splitting_coefficient_α_eV_Å": 0, "conduction_spin_splitting_meV": 0, "conduction_spin_splitting_coefficient_α_eV_Å": 0}, "ground_state": {"method": "r²SCAN+rVV10", "program": "dft", "energy_above_hull_meV_per_atom": 67, "magnetic_order": "none"}, "notes_on_the_results": {"notes": ["Without the coupling, neither edge is a threefold level that lies clear of the other bands, so no split-off energy is given.", "The remaining notes are on the crystal's structure and ground state.", "Started from a learned potential's guess instead, DFT relaxes the crystal into another form, with space group P2_1/m and 30.07 Å³ per atom, which is 10 meV per atom lower, and which the energy above the hull doesn't count."]}, "run_times": {"this_property": ["r²SCAN single point, 2 runs (12 atoms): 18 s (30 k-points) and 49 s (120 k-points) on 4 vCPUs (Intel Xeon).", "r²SCAN single point with band energies, 3 runs (12 atoms, 60 k-points): from 6 s (bands at 41 k-points) to 9 s (bands at 39 k-points) on 16 vCPUs (AMD EPYC), summing to 24 s.", "r²SCAN+SOC single point with band energies (12 atoms, 48 k-points, with a search for the band edges over many further k-points): 17 s on 16 vCPUs (AMD EPYC).", "Together these used 15 vCPU-minutes."]}}